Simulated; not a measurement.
{"fragment": "BC", "formula": "BC", "face": "tetragonal MoSi₂(112)", "about": "Part of a survey of atoms and small clusters of C, B, Si and P, some with N or O, which a precursor or co-reactant might leave in the thermal atomic layer deposition of MoSi2 on itself. The slab was cut from the crystal at rev-vdW-DF2's lattice (a = 3.215, c = 7.867 Å), and is 8.3 Å thick, with its lowest 57% of atoms held and Si outermost. In rev-vdW-DF2 it had the lowest surface energy of 19 endings of 9 low-index faces that aren't polar, each in its smallest cell, at chemical potentials midway between those of the film's equilibria with its two neighbouring solids. In rev-vdW-DF2's tests of this slab with Cl, CO and an adatom, a finer k-mesh than the energies' moved an energy of adsorption by up to 0.02 eV (1.8%), a wider cell (where the site was the same) by 0.03 eV (2.3%), and more held layers by 0.09 eV (7.4%), where the percentages are of those energies' mean size. Its outer atoms shift off their symmetric places, in patterns that lie within 0.02 eV a cell of one another. The film is taken to be this form of the crystal, though it may grow in another, or be amorphous.", "method": "Plane-wave PAW DFT. rev-vdW-DF2 made the structures and vibrations, from starts that learned potentials proposed, and r²SCAN+rVV10, optB88-vdW and RPBE are single points on those structures. optB88-vdW is close kin to rev-vdW-DF2, so their agreement shows little, and RPBE has no dispersion, so it binds large fragments too weakly. A star marks what is adsorbed. Each fragment is alone in its cell on a clean face, where a film that grows is crowded and rough. Energies are electronic, with no zero-point energy unless they say so. The slab is Mo24Si60, with its lowest 48 atoms held, in a cell of 1.24 nm² by 22.5 Å, with a dipole correction. Its k-mesh is 2×2 shifted for structures and 3×3 for energies, which are extrapolated from a Gaussian smearing of 0.2 eV. Each energy had a search for lower electronic states. rev-vdW-DF2's also tested for a magnet, and the other methods have spin only where it found one. Free molecules and solids were relaxed in rev-vdW-DF2 too, in cells and meshes of their own, and each method has one cutoff for them and the slab. Atoms count as bonded within 1.22 times the sum of their covalent radii plus 0.1 Å, and hollows of different stacking aren't told apart. Wavenumbers are with the slab held still, so by the reduced mass the stretch of a bond to one of its atoms is too low, by up to about half where that atom is much the lighter.", "search": "The learned potential PET-MAD relaxed 40 starts, which were made by docking it at random sites. It then tried 16 changes to the lowest. Another learned potential relaxed 48 more starts. DFT relaxed 5 of the proposed structures.", "known_errors": ["Against 9 binding energies of H, O and small molecules on Ru, Rh and Ir, derived from measurements, the mean absolute error was 0.33 eV (29% of the mean size) in rev-vdW-DF2, 0.49 (43%) in r²SCAN+rVV10, 0.33 (29%) in optB88-vdW and 0.29 (25%) in RPBE. In rev-vdW-DF2, all of them were too strong. RPBE's error is mostly that of NH₃ and two alkanes, which it binds too weakly or not at all. In rev-vdW-DF2, 7 differences between them of over 0.2 eV (0.61 on average) were 25% off, and 100% had the right sign. So rev-vdW-DF2 missed our pass mark (0.2 eV and 25%, with differences under 50% off and 85% right in sign). Trends between faces are barely tested. No measured case had a halogen, a precursor or a large ligand, or was on Mo or a compound.", "No measured case had B, Si, P, a bare cluster or a C–C scission, and the error in an energy of formation grows with each atom.", "A random 75 early fragments were searched again, about three times as hard and from another seed. In rev-vdW-DF2 that found a state over 0.1 eV lower (3% of a mean formation energy) in 6 of them, by at most 0.8 eV. The larger ones among them had had about 50 to 65 starts on PET-MAD, where later ones have 112."], "formation_energy_eV": {"reaction": "BH3(g) + CH4(g) → BC* + 3.5 H2(g)", "rev-vdW-DF2": 0.86, "r²SCAN+rVV10": 1.03, "optB88-vdW": 0.93, "RPBE": 1.37, "range": "0.51 eV, 49% of their mean size (0.17 eV without RPBE)", "signs": "agree"}, "in_rev-vdW-DF2": {"bonded": "B to 1 Mo and 1 Si; C to 1 Mo and 2 Si", "bonds_to_the_slab_Å": {"B1–Si(s)": [1.92], "B1–Mo(s)": [2.29], "C2–Si(s)": [1.88, 1.89], "C2–Mo(s)": [2.31]}, "own_bonds_Å": {"B1–C2": 1.47}, "bader_charge_e": -2.18, "bader_charges_e": {"B1": 0.15, "C2": -2.33}, "work_function_eV": {"clean": 4.58, "with_it": 4.65}, "d_band_centre_of_the_bonded_atoms_when_clean_eV": -0.28, "largest_move_of_a_slab_atom_Å": 0.53, "wavenumbers_cm-1": "261 415 451 574 600 1218", "poses_and_their_eV_above_it_on_the_structures_mesh": [["B to 1 Mo and 1 Si; C to 1 Mo and 2 Si", 0.0], ["B to 1 Mo and 2 Si; C to 1 Mo and 1 Si", 0.6], ["B to 1 Mo and 3 Si; C to 3 Si", 0.89], ["B to 1 Mo and 3 Si; C to 1 Mo and 3 Si", 0.93], ["B to 1 Mo and 3 Si; C to 2 Mo and 2 Si", 0.96]], "structure_Å": "B1 0.00 0.00 0.90; C2 0.82 1.20 0.67; Mo(s) 0.87 -0.13 -1.22; Si(s) -0.96 -1.47 0.12; Si(s) -0.09 2.47 -0.38; Si(s) 2.64 1.35 0.16"}, "run_times": ["a search for a fragment's poses with the learned potential PET-MAD (86 atoms): 241 s on 16 vCPUs (Intel Xeon).", "relaxations with a learned potential, and not DFT (86 atoms): 7 s on one shared H100.", "rev-vdW-DF2 relaxation of a slab, 6 runs (84 to 86 atoms): 23 to 232 s each on 16 vCPUs (AMD EPYC, Intel Xeon).", "rev-vdW-DF2 single point on a slab, with a search for lower electronic states, 3 runs (84 to 86 atoms): 14 to 162 s each on 16 vCPUs (AMD EPYC).", "r²SCAN+rVV10 single point on a slab, with a search for lower electronic states, 2 runs (84 to 86 atoms): 67 to 146 s each on 16 vCPUs (AMD EPYC, Intel Xeon).", "optB88-vdW single point on a slab, with a search for lower electronic states, 2 runs (84 to 86 atoms): 36 to 37 s each on 16 vCPUs (AMD EPYC).", "RPBE single point on a slab, with a search for lower electronic states, 2 runs (84 to 86 atoms): 15 to 67 s each on 16 vCPUs (AMD EPYC, Intel Xeon).", "rev-vdW-DF2 force constants of an adsorbate by finite differences in the DFT code (86 atoms): 143 s on 16 vCPUs (AMD EPYC)."]}